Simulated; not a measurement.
{"step": "PtCl2(CO)2* + SiI3* → PtCl(CO)2* + SiClI3*", "face": "PtSi(011)", "about": "Part of a network of reactions for the thermal atomic layer deposition of PtSi on itself. The slab was cut from the crystal at rev-vdW-DF2's lattice (a = 5.657, b = 3.626, c = 5.967 Å), and is 8.2 Å thick, with its lowest 50% of atoms held and Si outermost. In rev-vdW-DF2 it had the lowest surface energy of 37 endings of 9 low-index faces that aren't polar, each in its smallest cell, at chemical potentials midway between those of the film's equilibria with its two neighbouring solids. In rev-vdW-DF2's tests of this slab with Cl, CO and an adatom, a finer k-mesh than the energies' moved an energy of adsorption by up to 0.02 eV (1.4%), and more held layers by 0.11 eV (9.7%), where the percentages are of those energies' mean size.", "method": "Plane-wave PAW DFT in our DFT code. rev-vdW-DF2 made the structures and vibrations, from starts that learned potentials proposed, and r²SCAN+rVV10, optB88-vdW and RPBE are single points on those structures. optB88-vdW is close kin to rev-vdW-DF2, so their agreement shows little, and RPBE has no dispersion, so it binds large fragments too weakly. A star marks what is adsorbed. Each fragment is alone in its cell on a clean face, where a film that grows is crowded and rough. Energies are electronic, with no zero-point energy unless they say so. The slab is Pt48Si48, with its lowest 48 atoms held, in a cell of 1.58 nm² by 25 Å, with a dipole correction. Its k-mesh is 2×2 shifted for structures and 2×2 shifted for energies, which are extrapolated from a Gaussian smearing of 0.2 eV. Each energy had a search for lower electronic states. rev-vdW-DF2's also tested for a magnet, and the other methods have spin only where it found one. Wavenumbers are with the slab held still, so by the reduced mass the stretch of a bond to one of its atoms is too low, by up to about half where that atom is much the lighter. Reactants and products are each at their lowest found, and apart, from runs that aren't among those timed here. For a metal complex that any cycle doses, a whole silane, H2, O2, O3 and N2O, that is only among the forms in which it lands from the gas. Atoms count as bonded within 1.22 times the sum of their covalent radii plus 0.1 Å, and hollows of different stacking aren't told apart.", "search": "The learned potential PET-MAD began 18 scans and 40 guesses with the bonds half made, and refined the lowest, which it also tried at 24 other places. Another learned potential climbed from 32 copies of the lowest tops. DFT tried 2 of the lowest paths, and a lower one may exist. Moves between sites and conformers are taken to be faster than the step. One calculator jumped between all these structures, which is the likely cause of any warning on its trajectory's energy.", "known_errors": ["Against 15 barriers of small molecules on Ru, Rh, Ir and NiAl, derived from measurements (three are those of functionals that match molecular beams, one of them RPBE), the mean absolute error was 0.41 eV (46% of the mean size) in rev-vdW-DF2, 0.50 (55%) in r²SCAN+rVV10, 0.35 (39%) in optB88-vdW and 0.16 (18%) in RPBE. On average rev-vdW-DF2 put the 7 from the gas 0.56 eV (77%) too low, the 5 splittings on the surface 0.29 eV (31%) too low and the 3 recombinations 0.28 eV (22%) too high. In rev-vdW-DF2, 29 differences between them of over 0.2 eV (0.87 on average) were 58% off, and 86% had the right sign. So rev-vdW-DF2 missed our pass mark (0.2 eV and 25%, with differences under 50% off and 85% right in sign). RPBE met it. Trends between faces are barely tested. No measured case had a halogen, a precursor or a large ligand, or was on Mo or a silicide.", "In all 26 whole reactions that were checked against tabulated enthalpies (of metal halides, carbonyls and RuO₄), all four methods put the way from the gaseous precursor to the film too far uphill, by a mean 1.6 to 1.9 eV a molecule (47% to 57% of the mean size). Their spread doesn't show this error, and how it's shared among the steps is unknown.", "A random 162 steps were searched again on PET-MAD alone, about three times as hard and from another seed. In rev-vdW-DF2 its top was over 0.1 eV lower (about 14% of a typical barrier) in 24, and that much higher in 11. Only 10 of the lower ones were converged saddles that lead to the products, and those were at most 0.5 eV lower.", "As a test of the program alone, VASP made r²SCAN+rVV10 single points on the same structures for 1099 steps of smaller fragments without spin. Its barriers differed from our DFT code's by a mean 0.004 eV (0.6% of their mean size), and by at most 0.03."], "outcome": "On the lowest proposed path DFT couldn't converge this step's saddle, so the barrier is only an estimate, which may be too high or too low. The top is no stationary point: DFT relaxed it with its reacting coordinates held where PET-MAD's path was highest, and with springs on any other bond within the adsorbate that was about to part. ", "reaction_energy_eV": {"rev-vdW-DF2": 0.32, "r²SCAN+rVV10": 0.37, "optB88-vdW": 0.28, "RPBE": -0.14, "range": "0.51 eV, 184% of their mean size (0.09 eV without RPBE)", "signs": "differ, but only by RPBE's"}, "in_rev-vdW-DF2": {"apart": {"PtCl2(CO)2*": "Pt to 1 Pt and 1 Si; C to 1 Si; Cl to 1 Pt (×2)", "SiI3*": "Si to 1 Si", "PtCl(CO)2*": "Pt to 1 Pt; C to 1 Si (×2); Cl to 1 Si", "SiClI3*": "no bond to the slab"}, "at_the_top": {"bonds_to_the_slab_Å": {"C2–Si(s)": [1.99], "Cl7–Si(s)": [2.15], "Si9–Si(s)": [2.43], "I10–Si(s)": [2.59]}, "own_bonds_Å": {"Pt1–C2": 2.01, "C2–O3": 1.19, "Pt1–C4": 1.85, "C4–O5": 1.15, "Pt1–Cl6": 2.39, "Pt1–Cl7": 2.68, "Cl6–Si9": 2.72, "I8–Si9": 2.48, "Si9–I10": 2.92, "Si9–I11": 2.49}, "bader_charge_e": -1.5, "bader_charges_e": {"Pt1": 0.38, "C2": 0.48, "O3": -1.06, "C4": 1.05, "O5": -1.09, "Cl6": -0.52, "Cl7": -0.67, "I8": -0.37, "Si9": 0.93, "I10": -0.31, "I11": -0.33}, "work_function_eV": {"clean": 5.07, "with_it": 4.94}, "largest_move_of_a_slab_atom_Å": 0.12, "wavenumbers_cm-1": "93i 15 23 29 31 39 39 41 46 55 60 64 76 79 82 96 105 125 137 163 229 255 270 356 357 369 395 423 457 501 604 1777 2050", "structure_Å": "Pt1 0.00 0.00 2.52; C2 0.71 1.76 1.84; O3 1.04 2.73 2.43; C4 1.55 -0.38 3.46; O5 2.49 -0.59 4.09; Cl6 -2.22 0.66 1.94; Cl7 -0.26 -2.62 2.02; I8 -5.01 1.43 4.14; Si9 -4.82 -0.08 2.18; I10 -7.62 -0.92 2.36; I11 -4.07 -2.40 2.67; Si(s) 0.92 1.29 -0.08; Si(s) -0.30 -2.22 -0.09; Si(s) -5.09 0.76 -0.08; Si(s) -7.55 -1.72 -0.11"}}, "notes": ["SiClI3* is taken as it lands from the gas, with no full bond from its Si to the slab. A form with one may be much lower, and may be the one in which it lands on another face.", "In rev-vdW-DF2, r²SCAN+rVV10, optB88-vdW, RPBE the top lies below the reactants or the products, so the barrier is only the rise to the higher of those."], "doubts": ["Some of these results are doubtful; see the notes after them."], "notes_on_the_results": {"doubts": ["PtCl2(CO)2* has a pose 0.34 eV lower in rev-vdW-DF2 that counts as broken, though its Pt–Cl distance is only 2.81 Å, so its energy depends on where a bond is taken to end.", "SiI3* has a pose 0.46 eV lower in rev-vdW-DF2 that counts as broken, though its Si–I distance is only 3.31 Å, so its energy depends on where a bond is taken to end.", "PtCl(CO)2* is 0.20 eV higher in rev-vdW-DF2 in the lowest pose found with no bond past the usual limit.", "SiClI3* has a pose 1.14 eV lower in rev-vdW-DF2 that counts as broken, though its Si–I distance is only 3.23 Å, so its energy depends on where a bond is taken to end."]}, "run_times": ["a search for a fragment's poses with the learned potential PET-MAD (103 atoms): 3,797 s on 16 vCPUs (Intel Xeon).", "a search for a step's saddles with the learned potential PET-MAD (107 atoms): 4,032 s on 16 vCPUs (Intel Xeon).", "rev-vdW-DF2 search for a saddle and its ends in our DFT code, with the learned potential PET-MAD choosing the steps, 2 runs (107 atoms): 392 to 4,733 s each on 16 vCPUs (AMD EPYC, Intel Xeon).", "rev-vdW-DF2 relaxation of a slab in our DFT code (96 atoms): 43 s on 16 vCPUs (AMD EPYC).", "rev-vdW-DF2 single point on a slab in our DFT code, with a search for lower electronic states, 3 runs (96 to 107 atoms): 25 to 302 s each on 16 vCPUs (AMD EPYC).", "r²SCAN+rVV10 single point on a slab in our DFT code, with a search for lower electronic states, 2 runs (96 to 107 atoms): 137 to 269 s each on 16 vCPUs (AMD EPYC, Intel Xeon).", "optB88-vdW single point on a slab in our DFT code, with a search for lower electronic states, 2 runs (96 to 107 atoms): 42 to 50 s each on 16 vCPUs (AMD EPYC).", "RPBE single point on a slab in our DFT code, with a search for lower electronic states, 2 runs (96 to 107 atoms): 25 to 74 s each on 16 vCPUs (AMD EPYC).", "searches for saddles and their ends with a learned potential, and not DFT (107 atoms): 30 s on one shared H100.", "rev-vdW-DF2 force constants of an adsorbate by finite differences in our DFT code, 2 runs (107 atoms): 518 to 1,095 s each on 16 vCPUs (AMD EPYC)."]}